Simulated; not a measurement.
{"material": "amorphous P₀.₇Si₀.₃O₂.₃₅ on 4H-SiC", "family": "amorphous insulators on GaN and silicon carbide", "design": {"channel": "4H-SiC", "host": "P", "guest": "Si", "share": 0.3, "nitrogen": 0}, "what": "one periodic stack of amorphous P₀.₇Si₀.₃O₂.₃₅ and 4H-SiC(0001), with two interfaces", "formula": "C120H24O85P22Si129", "method": "Quenched from the melt with the learned potential PET-MAD, and partly relaxed in r²SCAN with the channel's inner planes held. The barriers use this stack's line-up, HSE06 edges for the channel, and dielectric-dependent PBE0 edges for the vibrating glass. The channel is two mirrored halves, whose backs are capped with hydrogen and face each other across a gap.", "check_against_measurements": {"summary": "Barriers for holes were compared with 18 photoemission values from three groups, mostly of simple oxides on GaN. A change of insulator within one group's values was 0.63 eV off, against 1.03 eV for predicting no change, but among the metal oxides alone it was hardly better than predicting no change. Barriers for electrons failed the same check (1.6 eV off, no better than no change), and oxynitrides, the interface's own dipole and the other properties are unchecked.", "properties": {"barrier for holes": {"bar": "missed, with an error in a change of 0.63 eV, where 0.5 was allowed and predicting no change gives 1.03", "least_change_taken_as_resolved": "0.65 eV"}}, "failed": {"barrier for electrons": "an error in a change of 1.63 eV, against a bar of 0.50 and 1.60 for predicting no change"}}, "known_limit": "Against 12 measured cases on GaN and SiC, ten of this method's conduction edges were within about 0.8 eV, as often high as low. MgO's was about 3 eV too low, and that of an oxide of Al and Ti 1.5 eV too high. So a change in the barrier for electrons between insulators was no better than predicting none.", "caveats": ["By our own rule, a cell is partly crystallised if its cations' strongest Bragg peak is over half a perfect crystal's. Glassy ones have 0.15 to 0.4 of it, and some lie between.", "The hybrid's gaps of these glasses can miss those of real films by about 2 eV either way. Silica's is 9.9 eV against a measured 8.9 (Afanas'ev and Stesmans, 2000), and MgO's barriers on GaN are 2.3 eV for holes and 0.1 for electrons, against a measured 1.2 and 2.8 (Supardan and colleagues, 2019)."], "quench_ps": 13.8, "partly_crystallised": false, "strongest_bragg_peak_of_the_cations": 0.253, "barriers_ev": {"electrons": 4.805, "holes": 1.758}, "r2scan_gap_at_one_k_point_ev": 1.877, "largest_force_left_ev_angstrom": 0.25, "structure_from_learned_potential": {"lattice_angstrom": [[9.228, 5.328, 0.0], [-9.228, 5.328, 0.0], [0.0, 0.0, 50.299]], "sites_fractional": [["Si", 0.0076, 0.5069, 0.5422], ["Si", 0.1667, 0.8328, 0.5437], ["Si", 0.0033, 0.0042, 0.5444], ["Si", 0.1651, 0.3313, 0.5451], ["Si", 0.331, 0.6706, 0.5444], ["Si", 0.3315, 0.1697, 0.545], ["Si", 0.4958, 0.5035, 0.5475], ["Si", 0.6724, 0.8416, 0.5448], ["Si", 0.5031, 0.0036, 0.5444], ["Si", 0.665, 0.3346, 0.5428], ["Si", 0.8335, 0.6629, 0.5459], ["Si", 0.8339, 0.1788, 0.546], ["C", 0.1703, 0.672, 0.5298], ["C", 0.3343, 0.0028, 0.5331], ["C", 0.1676, 0.1686, 0.531], ["C", 0.3315, 0.5021, 0.5336], ["C", 0.5014, 0.8349, 0.5328], ["C", 0.4982, 0.3383, 0.5331], ["C", 0.6667, 0.6683, 0.5343], ["C", 0.8371, 0.0093, 0.5332], ["C", 0.6667, 0.1685, 0.5313], ["C", 0.8356, 0.5008, 0.5317], ["C", 0.9983, 0.8332, 0.5331], ["C", 0.0022, 0.3365, 0.5323], ["Si", 0.1675, 0.6676, 0.4935], ["Si", 0.3335, 0.0007, 0.4949], ["Si", 0.1668, 0.1671, 0.4943], ["Si", 0.333, 0.5001, 0.4952], ["Si", 0.5001, 0.8334, 0.4948], ["Si", 0.499, 0.3346, 0.4951], ["Si", 0.6663, 0.6665, 0.4955], ["Si", 0.8342, 0.0023, 0.4951], ["Si", 0.6669, 0.1666, 0.4943], ["Si", 0.8338, 0.5004, 0.4944], ["Si", 0.9994, 0.833, 0.495], ["Si", 0.0002, 0.3331, 0.4947], ["C", 0.1667, 0.5, 0.4824], ["C", 0.3333, 0.8333, 0.4824], ["C", 0.1667, 1.0, 0.4824], ["C", 0.3333, 0.3333, 0.4824], ["C", 0.5, 0.6667, 0.4824], ["C", 0.5, 0.1667, 0.4824], ["C", 0.6667, 0.5, 0.4824], ["C", 0.8333, 0.8333, 0.4824], ["C", 0.6667, 1.0, 0.4824], ["C", 0.8333, 0.3333, 0.4824], ["C", 0.0, 0.6667, 0.4824], ["C", 0.0, 0.1667, 0.4824], ["Si", 0.1667, 0.5, 0.4447], ["Si", 0.3333, 0.8333, 0.4447], ["Si", 0.1667, 1.0, 0.4447], ["Si", 0.3333, 0.3333, 0.4447], ["Si", 0.5, 0.6667, 0.4447], ["Si", 0.5, 0.1667, 0.4447], ["Si", 0.6667, 0.5, 0.4447], ["Si", 0.8333, 0.8333, 0.4447], ["Si", 0.6667, 1.0, 0.4447], ["Si", 0.8333, 0.3333, 0.4447], ["Si", 0.0, 0.6667, 0.4447], ["Si", 0.0, 0.1667, 0.4447], ["C", 0.1667, 0.6667, 0.4322], ["C", 0.3333, 0.0, 0.4322], ["C", 0.1667, 0.1667, 0.4322], ["C", 0.3333, 0.5, 0.4322], ["C", 0.5, 0.8333, 0.4322], ["C", 0.5, 0.3333, 0.4322], ["C", 0.6667, 0.6667, 0.4322], ["C", 0.8333, 0.0, 0.4322], ["C", 0.6667, 0.1667, 0.4322], ["C", 0.8333, 0.5, 0.4322], ["C", 0.0, 0.8333, 0.4322], ["C", 0.0, 0.3333, 0.4322], ["Si", 0.1667, 0.6667, 0.3946], ["Si", 0.3333, 0.0, 0.3946], ["Si", 0.1667, 0.1667, 0.3946], ["Si", 0.3333, 0.5, 0.3946], ["Si", 0.5, 0.8333, 0.3946], ["Si", 0.5, 0.3333, 0.3946], ["Si", 0.6667, 0.6667, 0.3946], ["Si", 0.8333, 0.0, 0.3946], ["Si", 0.6667, 0.1667, 0.3946], ["Si", 0.8333, 0.5, 0.3946], ["Si", 0.0, 0.8333, 0.3946], ["Si", 0.0, 0.3333, 0.3946], ["C", 1.0, 0.5, 0.3822], ["C", 0.1667, 0.8333, 0.3822], ["C", 0.0, 0.0, 0.3822], ["C", 0.1667, 0.3333, 0.3822], ["C", 0.3333, 0.6667, 0.3822], ["C", 0.3333, 0.1667, 0.3822], ["C", 0.5, 0.5, 0.3822], ["C", 0.6667, 0.8333, 0.3822], ["C", 0.5, 1.0, 0.3822], ["C", 0.6667, 0.3333, 0.3822], ["C", 0.8333, 0.6667, 0.3822], ["C", 0.8333, 0.1667, 0.3822], ["Si", 1.0, 0.5, 0.3446], ["Si", 0.1667, 0.8333, 0.3446], ["Si", 0.0, 0.0, 0.3446], ["Si", 0.1667, 0.3333, 0.3446], ["Si", 0.3333, 0.6667, 0.3446], ["Si", 0.3333, 0.1667, 0.3446], ["Si", 0.5, 0.5, 0.3446], ["Si", 0.6667, 0.8333, 0.3446], ["Si", 0.5, 1.0, 0.3446], ["Si", 0.6667, 0.3333, 0.3446], ["Si", 0.8333, 0.6667, 0.3446], ["Si", 0.8333, 0.1667, 0.3446], ["C", 0.1667, 0.6667, 0.3321], ["C", 0.3333, 0.0, 0.3321], ["C", 0.1667, 0.1667, 0.3321], ["C", 0.3333, 0.5, 0.3321], ["C", 0.5, 0.8333, 0.3321], ["C", 0.5, 0.3333, 0.3321], ["C", 0.6667, 0.6667, 0.3321], ["C", 0.8333, 0.0, 0.3321], ["C", 0.6667, 0.1667, 0.3321], ["C", 0.8333, 0.5, 0.3321], ["C", 0.0, 0.8333, 0.3321], ["C", 0.0, 0.3333, 0.3321], ["H", 0.1667, 0.6667, 0.3108], ["H", 0.3333, 0.0, 0.3108], ["H", 0.1667, 0.1667, 0.3108], ["H", 0.3333, 0.5, 0.3108], ["H", 0.5, 0.8333, 0.3108], ["H", 0.5, 0.3333, 0.3108], ["H", 0.6667, 0.6667, 0.3108], ["H", 0.8333, 0.0, 0.3108], ["H", 0.6667, 0.1667, 0.3108], ["H", 0.8333, 0.5, 0.3108], ["H", 0.0, 0.8333, 0.3108], ["H", 0.0, 0.3333, 0.3108], ["Si", 0.0013, 0.5062, 0.0011], ["Si", 0.1716, 0.8379, 0.0009], ["Si", 0.9975, 0.0033, 0.9991], ["Si", 0.1728, 0.3419, 0.0002], ["Si", 0.3326, 0.6631, 0.0001], ["Si", 0.3336, 0.1634, 0.0006], ["Si", 0.5063, 0.5021, 0.001], ["Si", 0.6649, 0.8339, 0.0015], ["Si", 0.4955, 0.9998, 0.001], ["Si", 0.6672, 0.3293, 0.9997], ["Si", 0.8299, 0.6665, 0.9997], ["Si", 0.836, 0.1649, 0.0001], ["C", 0.1694, 0.6694, 0.0129], ["C", 0.3333, 0.0012, 0.0147], ["C", 0.167, 0.1693, 0.0112], ["C", 0.3386, 0.5019, 0.0132], ["C", 0.4969, 0.8328, 0.0122], ["C", 0.5011, 0.3315, 0.0121], ["C", 0.6682, 0.6694, 0.0136], ["C", 0.8333, 0.9999, 0.0132], ["C", 0.6681, 0.1642, 0.012], ["C", 0.8312, 0.4997, 0.0123], ["C", 0.0002, 0.8351, 0.0107], ["C", 0.0013, 0.336, 0.0118], ["Si", 0.1675, 0.6674, 0.0504], ["Si", 0.3334, 0.0002, 0.0511], ["Si", 0.1667, 0.1671, 0.0497], ["Si", 0.3343, 0.5004, 0.0504], ["Si", 0.4989, 0.833, 0.0501], ["Si", 0.5002, 0.3328, 0.05], ["Si", 0.667, 0.6672, 0.0506], ["Si", 0.8335, 1.0, 0.0504], ["Si", 0.667, 0.1662, 0.05], ["Si", 0.8325, 0.4998, 0.05], ["Si", 0.9998, 0.8338, 0.0495], ["Si", 0.0001, 0.3338, 0.05], ["C", 0.1667, 0.5, 0.0625], ["C", 0.3333, 0.8333, 0.0625], ["C", 0.1667, 1.0, 0.0625], ["C", 0.3333, 0.3333, 0.0625], ["C", 0.5, 0.6667, 0.0625], ["C", 0.5, 0.1667, 0.0625], ["C", 0.6667, 0.5, 0.0625], ["C", 0.8333, 0.8333, 0.0625], ["C", 0.6667, 1.0, 0.0625], ["C", 0.8333, 0.3333, 0.0625], ["C", 0.0, 0.6667, 0.0625], ["C", 0.0, 0.1667, 0.0625], ["Si", 0.1667, 0.5, 0.1001], ["Si", 0.3333, 0.8333, 0.1001], ["Si", 0.1667, 1.0, 0.1001], ["Si", 0.3333, 0.3333, 0.1001], ["Si", 0.5, 0.6667, 0.1001], ["Si", 0.5, 0.1667, 0.1001], ["Si", 0.6667, 0.5, 0.1001], ["Si", 0.8333, 0.8333, 0.1001], ["Si", 0.6667, 1.0, 0.1001], ["Si", 0.8333, 0.3333, 0.1001], ["Si", 0.0, 0.6667, 0.1001], ["Si", 0.0, 0.1667, 0.1001], ["C", 0.1667, 0.6667, 0.1127], ["C", 0.3333, 0.0, 0.1127], ["C", 0.1667, 0.1667, 0.1127], ["C", 0.3333, 0.5, 0.1127], ["C", 0.5, 0.8333, 0.1127], ["C", 0.5, 0.3333, 0.1127], ["C", 0.6667, 0.6667, 0.1127], ["C", 0.8333, 0.0, 0.1127], ["C", 0.6667, 0.1667, 0.1127], ["C", 0.8333, 0.5, 0.1127], ["C", 0.0, 0.8333, 0.1127], ["C", 0.0, 0.3333, 0.1127], ["Si", 0.1667, 0.6667, 0.1502], ["Si", 0.3333, 0.0, 0.1502], ["Si", 0.1667, 0.1667, 0.1502], ["Si", 0.3333, 0.5, 0.1502], ["Si", 0.5, 0.8333, 0.1502], ["Si", 0.5, 0.3333, 0.1502], ["Si", 0.6667, 0.6667, 0.1502], ["Si", 0.8333, 0.0, 0.1502], ["Si", 0.6667, 0.1667, 0.1502], ["Si", 0.8333, 0.5, 0.1502], ["Si", 0.0, 0.8333, 0.1502], ["Si", 0.0, 0.3333, 0.1502], ["C", 1.0, 0.5, 0.1626], ["C", 0.1667, 0.8333, 0.1626], ["C", 0.0, 0.0, 0.1626], ["C", 0.1667, 0.3333, 0.1626], ["C", 0.3333, 0.6667, 0.1626], ["C", 0.3333, 0.1667, 0.1626], ["C", 0.5, 0.5, 0.1626], ["C", 0.6667, 0.8333, 0.1626], ["C", 0.5, 1.0, 0.1626], ["C", 0.6667, 0.3333, 0.1626], ["C", 0.8333, 0.6667, 0.1626], ["C", 0.8333, 0.1667, 0.1626], ["Si", 1.0, 0.5, 0.2002], ["Si", 0.1667, 0.8333, 0.2002], ["Si", 0.0, 0.0, 0.2002], ["Si", 0.1667, 0.3333, 0.2002], ["Si", 0.3333, 0.6667, 0.2002], ["Si", 0.3333, 0.1667, 0.2002], ["Si", 0.5, 0.5, 0.2002], ["Si", 0.6667, 0.8333, 0.2002], ["Si", 0.5, 1.0, 0.2002], ["Si", 0.6667, 0.3333, 0.2002], ["Si", 0.8333, 0.6667, 0.2002], ["Si", 0.8333, 0.1667, 0.2002], ["C", 0.1667, 0.6667, 0.2128], ["C", 0.3333, 0.0, 0.2128], ["C", 0.1667, 0.1667, 0.2128], ["C", 0.3333, 0.5, 0.2128], ["C", 0.5, 0.8333, 0.2128], ["C", 0.5, 0.3333, 0.2128], ["C", 0.6667, 0.6667, 0.2128], ["C", 0.8333, 0.0, 0.2128], ["C", 0.6667, 0.1667, 0.2128], ["C", 0.8333, 0.5, 0.2128], ["C", 0.0, 0.8333, 0.2128], ["C", 0.0, 0.3333, 0.2128], ["H", 0.1667, 0.6667, 0.234], ["H", 0.3333, 0.0, 0.234], ["H", 0.1667, 0.1667, 0.234], ["H", 0.3333, 0.5, 0.234], ["H", 0.5, 0.8333, 0.234], ["H", 0.5, 0.3333, 0.234], ["H", 0.6667, 0.6667, 0.234], ["H", 0.8333, 0.0, 0.234], ["H", 0.6667, 0.1667, 0.234], ["H", 0.8333, 0.5, 0.234], ["H", 0.0, 0.8333, 0.234], ["H", 0.0, 0.3333, 0.234], ["O", 0.6227, 0.4546, 0.7644], ["P", 0.5312, 0.3585, 0.7025], ["O", 0.0307, 0.2065, 0.9297], ["O", 0.1708, 0.5554, 0.6719], ["Si", 0.7065, 0.3456, 0.9364], ["O", 0.8748, 0.3914, 0.9324], ["O", 0.5293, 0.5103, 0.9691], ["P", 0.7635, 0.4569, 0.7684], ["O", 0.6898, 0.869, 0.5766], ["O", 0.1639, 0.8046, 0.576], ["O", 0.5887, 0.2527, 0.8663], ["O", 0.8484, 0.9622, 0.6188], ["P", 0.752, 0.2813, 0.6894], ["O", 0.0862, 0.6385, 0.8119], ["O", 0.3518, 0.7296, 0.8219], ["O", 0.6344, 0.1715, 0.6156], ["O", 0.9873, 0.6447, 0.8563], ["P", 0.2654, 0.5038, 0.9477], ["O", 0.8793, 0.8029, 0.8784], ["O", 0.1587, 0.3046, 0.5775], ["O", 0.109, 0.6783, 0.7105], ["O", 0.6369, 0.5073, 0.7158], ["P", 0.0876, 0.9872, 0.6921], ["Si", 0.6644, 0.5859, 0.9481], ["O", 0.1637, 0.1158, 0.6707], ["O", 0.8395, 0.6884, 0.8299], ["O", 0.4118, 0.602, 0.6816], ["P", 0.3321, 0.6797, 0.6683], ["O", 0.8503, 0.4414, 0.6113], ["O", 0.8887, 0.7143, 0.6253], ["O", 0.6545, 0.6374, 0.6649], ["P", 0.8366, 0.3165, 0.7441], ["O", 0.6404, 0.4837, 0.6151], ["O", 0.7753, 0.7116, 0.7471], ["O", 0.0566, 0.0268, 0.7175], ["O", 0.6186, 0.7158, 0.6148], ["Si", 0.9939, 0.7935, 0.6497], ["O", 0.8176, 0.3368, 0.8804], ["O", 0.1411, 0.469, 0.8376], ["O", 0.1638, 0.1637, 0.6216], ["O", 0.0405, 0.5314, 0.5743], ["P", 0.2283, 0.1003, 0.6429], ["O", 0.9821, 0.0167, 0.9665], ["O", 0.002, 0.6617, 0.6632], ["O", 0.333, 0.0006, 0.9259], ["O", 0.3102, 0.1698, 0.5773], ["O", 0.4864, 0.5799, 0.7454], ["P", 0.0146, 0.5402, 0.9381], ["P", 0.5178, 0.0128, 0.6079], ["O", 0.9577, 0.8672, 0.6752], ["P", 0.4985, 0.5413, 0.6653], ["O", 0.8316, 0.2163, 0.5781], ["P", 0.205, 0.6103, 0.8248], ["Si", 0.0413, 0.5769, 0.6839], ["O", 0.0261, 0.0194, 0.5766], ["O", 0.0123, 0.539, 0.9695], ["O", 0.6245, 0.2096, 0.9158], ["O", 0.4694, 0.0007, 0.9687], ["Si", 0.7538, 0.2901, 0.5956], ["O", 0.3729, 0.9528, 0.618], ["P", 0.9255, 0.0974, 0.9471], ["P", 0.1655, 0.6699, 0.5893], ["O", 0.3501, 0.8036, 0.6884], ["Si", 0.9215, 0.5917, 0.8218], ["O", 0.6651, 0.7094, 0.9294], ["P", 0.6625, 0.1851, 0.887], ["P", 0.7043, 0.8773, 0.6078], ["O", 0.1403, 0.9325, 0.6374], ["P", 0.6279, 0.5926, 0.7426], ["O", 0.3228, 0.6398, 0.9676], ["O", 0.6661, 0.3115, 0.9675], ["O", 0.1405, 0.5087, 0.9318], ["O", 0.4415, 0.2342, 0.719], ["O", 0.6688, 0.4687, 0.9287], ["O", 0.3235, 0.8959, 0.734], ["O", 0.7272, 0.2365, 0.7206], ["O", 0.3323, 0.135, 0.9683], ["O", 0.8316, 0.641, 0.5778], ["O", 0.5982, 0.9305, 0.6164], ["P", 0.645, 0.8387, 0.9379], ["O", 0.6495, 0.0479, 0.8806], ["O", 0.6599, 0.8343, 0.9694], ["O", 0.7971, 0.9753, 0.9307], ["O", 0.646, 0.3408, 0.6841], ["O", 0.4226, 0.4862, 0.637], ["O", 0.8636, 0.4833, 0.7431], ["O", 0.4746, 0.5062, 0.5801], ["O", 0.1989, 0.8627, 0.9686], ["O", 0.4448, 0.394, 0.681], ["O", 0.2033, 0.9277, 0.6919], ["Si", 0.5317, 0.5433, 0.6109], ["O", 0.3886, 0.7302, 0.642], ["O", 0.1393, 0.6572, 0.6176], ["O", 0.8536, 0.5518, 0.7908], ["O", 0.9596, 0.2959, 0.7469], ["O", 0.3086, 0.6779, 0.5773], ["O", 0.735, 0.2935, 0.7702], ["O", 0.0222, 0.6652, 0.9254], ["O", 0.3852, 0.1781, 0.643], ["O", 0.1882, 0.3718, 0.9681], ["O", 0.8086, 0.657, 0.9675], ["P", 0.8728, 0.6933, 0.8608], ["O", 0.6609, 0.3277, 0.5747], ["Si", 0.1634, 0.1632, 0.5896], ["Si", 0.8101, 0.5707, 0.6077], ["P", 0.3327, 0.9982, 0.9545], ["O", 0.5201, 0.8444, 0.9286], ["O", 0.3689, 0.4995, 0.9298], ["O", 0.7325, 0.5265, 0.8709], ["O", 0.5218, 0.0116, 0.5764], ["P", 0.7403, 0.3939, 0.8609], ["O", 0.8461, 0.1528, 0.9674], ["P", 0.2514, 0.8332, 0.7093], ["O", 0.7994, 0.4162, 0.8328], ["O", 0.9065, 0.4206, 0.6912], ["O", 0.7378, 0.1685, 0.6717]]}, "structure_after_r2scan": {"lattice_angstrom": [[9.228, 5.328, 0.0], [-9.228, 5.328, 0.0], [0.0, 0.0, 50.299]], "sites_fractional": [["Si", 0.006, 0.5031, 0.5424], ["Si", 0.1646, 0.8293, 0.5438], ["Si", 0.0017, 0.0005, 0.5445], ["Si", 0.1639, 0.3273, 0.5455], ["Si", 0.3299, 0.6678, 0.5441], ["Si", 0.3306, 0.1664, 0.545], ["Si", 0.4955, 0.5018, 0.5472], ["Si", 0.6705, 0.8374, 0.5446], ["Si", 0.5026, 0.0007, 0.5437], ["Si", 0.6636, 0.3302, 0.543], ["Si", 0.8312, 0.6589, 0.5459], ["Si", 0.8326, 0.1749, 0.5455], ["C", 0.1686, 0.6689, 0.5298], ["C", 0.3331, 0.9996, 0.5332], ["C", 0.1664, 0.1655, 0.5311], ["C", 0.33, 0.4991, 0.5337], ["C", 0.5005, 0.8319, 0.5325], ["C", 0.4976, 0.3358, 0.5333], ["C", 0.6661, 0.6659, 0.534], ["C", 0.8355, 0.0056, 0.5332], ["C", 0.6658, 0.1659, 0.5309], ["C", 0.8339, 0.4973, 0.5318], ["C", 0.9966, 0.8299, 0.5331], ["C", 0.0017, 0.3334, 0.5323], ["Si", 0.1672, 0.6671, 0.4937], ["Si", 0.3331, 0.0, 0.495], ["Si", 0.1666, 0.1666, 0.4945], ["Si", 0.3325, 0.4994, 0.4954], ["Si", 0.4999, 0.8327, 0.4948], ["Si", 0.499, 0.3341, 0.4952], ["Si", 0.6663, 0.666, 0.4956], ["Si", 0.834, 0.0018, 0.4952], ["Si", 0.6669, 0.1664, 0.4942], ["Si", 0.8336, 0.4997, 0.4946], ["Si", 0.999, 0.8323, 0.4951], ["Si", 0.0004, 0.3327, 0.4948], ["C", 0.1667, 0.5, 0.4824], ["C", 0.3333, 0.8333, 0.4824], ["C", 0.1667, 1.0, 0.4824], ["C", 0.3333, 0.3333, 0.4824], ["C", 0.5, 0.6667, 0.4824], ["C", 0.5, 0.1667, 0.4824], ["C", 0.6667, 0.5, 0.4824], ["C", 0.8333, 0.8333, 0.4824], ["C", 0.6667, 1.0, 0.4824], ["C", 0.8333, 0.3333, 0.4824], ["C", 0.0, 0.6667, 0.4824], ["C", 0.0, 0.1667, 0.4824], ["Si", 0.1667, 0.5, 0.4447], ["Si", 0.3333, 0.8333, 0.4447], ["Si", 0.1667, 1.0, 0.4447], ["Si", 0.3333, 0.3333, 0.4447], ["Si", 0.5, 0.6667, 0.4447], ["Si", 0.5, 0.1667, 0.4447], ["Si", 0.6667, 0.5, 0.4447], ["Si", 0.8333, 0.8333, 0.4447], ["Si", 0.6667, 1.0, 0.4447], ["Si", 0.8333, 0.3333, 0.4447], ["Si", 0.0, 0.6667, 0.4447], ["Si", 0.0, 0.1667, 0.4447], ["C", 0.1667, 0.6667, 0.4322], ["C", 0.3333, 0.0, 0.4322], ["C", 0.1667, 0.1667, 0.4322], ["C", 0.3333, 0.5, 0.4322], ["C", 0.5, 0.8333, 0.4322], ["C", 0.5, 0.3333, 0.4322], ["C", 0.6667, 0.6667, 0.4322], ["C", 0.8333, 0.0, 0.4322], ["C", 0.6667, 0.1667, 0.4322], ["C", 0.8333, 0.5, 0.4322], ["C", 0.0, 0.8333, 0.4322], ["C", 0.0, 0.3333, 0.4322], ["Si", 0.1667, 0.6667, 0.3946], ["Si", 0.3333, 0.0, 0.3946], ["Si", 0.1667, 0.1667, 0.3946], ["Si", 0.3333, 0.5, 0.3946], ["Si", 0.5, 0.8333, 0.3946], ["Si", 0.5, 0.3333, 0.3946], ["Si", 0.6667, 0.6667, 0.3946], ["Si", 0.8333, 0.0, 0.3946], ["Si", 0.6667, 0.1667, 0.3946], ["Si", 0.8333, 0.5, 0.3946], ["Si", 0.0, 0.8333, 0.3946], ["Si", 0.0, 0.3333, 0.3946], ["C", 1.0, 0.5, 0.3822], ["C", 0.1667, 0.8333, 0.3822], ["C", 0.0, 0.0, 0.3822], ["C", 0.1667, 0.3333, 0.3822], ["C", 0.3333, 0.6667, 0.3822], ["C", 0.3333, 0.1667, 0.3822], ["C", 0.5, 0.5, 0.3822], ["C", 0.6667, 0.8333, 0.3822], ["C", 0.5, 1.0, 0.3822], ["C", 0.6667, 0.3333, 0.3822], ["C", 0.8333, 0.6667, 0.3822], ["C", 0.8333, 0.1667, 0.3822], ["Si", 1.0, 0.5, 0.3446], ["Si", 0.1667, 0.8333, 0.3446], ["Si", 0.0, 0.0, 0.3446], ["Si", 0.1667, 0.3333, 0.3446], ["Si", 0.3333, 0.6667, 0.3446], ["Si", 0.3333, 0.1667, 0.3446], ["Si", 0.5, 0.5, 0.3446], ["Si", 0.6667, 0.8333, 0.3446], ["Si", 0.5, 1.0, 0.3446], ["Si", 0.6667, 0.3333, 0.3446], ["Si", 0.8333, 0.6667, 0.3446], ["Si", 0.8333, 0.1667, 0.3446], ["C", 0.1667, 0.6667, 0.3321], ["C", 0.3333, 0.0, 0.3321], ["C", 0.1667, 0.1667, 0.3321], ["C", 0.3333, 0.5, 0.3321], ["C", 0.5, 0.8333, 0.3321], ["C", 0.5, 0.3333, 0.3321], ["C", 0.6667, 0.6667, 0.3321], ["C", 0.8333, 0.0, 0.3321], ["C", 0.6667, 0.1667, 0.3321], ["C", 0.8333, 0.5, 0.3321], ["C", 0.0, 0.8333, 0.3321], ["C", 0.0, 0.3333, 0.3321], ["H", 0.1667, 0.6667, 0.3108], ["H", 0.3333, 0.0, 0.3108], ["H", 0.1667, 0.1667, 0.3108], ["H", 0.3333, 0.5, 0.3108], ["H", 0.5, 0.8333, 0.3108], ["H", 0.5, 0.3333, 0.3108], ["H", 0.6667, 0.6667, 0.3108], ["H", 0.8333, 0.0, 0.3108], ["H", 0.6667, 0.1667, 0.3108], ["H", 0.8333, 0.5, 0.3108], ["H", 0.0, 0.8333, 0.3108], ["H", 0.0, 0.3333, 0.3108], ["Si", 0.9996, 0.5031, 0.0008], ["Si", 0.17, 0.8363, 0.0007], ["Si", 0.9963, 0.0011, 0.9992], ["Si", 0.1717, 0.3401, 0.0002], ["Si", 0.3312, 0.6613, 0.9999], ["Si", 0.3327, 0.1624, 0.0004], ["Si", 0.5053, 0.5009, 0.0009], ["Si", 0.664, 0.8324, 0.0013], ["Si", 0.4945, 0.9985, 0.0006], ["Si", 0.6674, 0.3285, 0.9995], ["Si", 0.8288, 0.6645, 0.9996], ["Si", 0.8357, 0.1636, 0.9999], ["C", 0.1677, 0.6675, 0.0125], ["C", 0.3324, 0.9999, 0.0145], ["C", 0.1662, 0.1679, 0.0111], ["C", 0.3376, 0.5006, 0.0132], ["C", 0.496, 0.8315, 0.0119], ["C", 0.5007, 0.3304, 0.0119], ["C", 0.6674, 0.6684, 0.0136], ["C", 0.8322, 0.9985, 0.0131], ["C", 0.6674, 0.1629, 0.0118], ["C", 0.831, 0.4986, 0.0123], ["C", 0.999, 0.8334, 0.0107], ["C", 0.0006, 0.3345, 0.0119], ["Si", 0.1673, 0.6672, 0.0501], ["Si", 0.3333, 1.0, 0.0508], ["Si", 0.1665, 0.1669, 0.0496], ["Si", 0.3343, 0.5002, 0.0503], ["Si", 0.4987, 0.8327, 0.0499], ["Si", 0.5001, 0.3325, 0.0498], ["Si", 0.6669, 0.667, 0.0504], ["Si", 0.8332, 0.9997, 0.0503], ["Si", 0.6669, 0.1658, 0.0498], ["Si", 0.8324, 0.4996, 0.0499], ["Si", 0.9994, 0.8334, 0.0494], ["Si", 0.9999, 0.3334, 0.0498], ["C", 0.1667, 0.5, 0.0625], ["C", 0.3333, 0.8333, 0.0625], ["C", 0.1667, 1.0, 0.0625], ["C", 0.3333, 0.3333, 0.0625], ["C", 0.5, 0.6667, 0.0625], ["C", 0.5, 0.1667, 0.0625], ["C", 0.6667, 0.5, 0.0625], ["C", 0.8333, 0.8333, 0.0625], ["C", 0.6667, 1.0, 0.0625], ["C", 0.8333, 0.3333, 0.0625], ["C", 0.0, 0.6667, 0.0625], ["C", 0.0, 0.1667, 0.0625], ["Si", 0.1667, 0.5, 0.1001], ["Si", 0.3333, 0.8333, 0.1001], ["Si", 0.1667, 1.0, 0.1001], ["Si", 0.3333, 0.3333, 0.1001], ["Si", 0.5, 0.6667, 0.1001], ["Si", 0.5, 0.1667, 0.1001], ["Si", 0.6667, 0.5, 0.1001], ["Si", 0.8333, 0.8333, 0.1001], ["Si", 0.6667, 1.0, 0.1001], ["Si", 0.8333, 0.3333, 0.1001], ["Si", 0.0, 0.6667, 0.1001], ["Si", 0.0, 0.1667, 0.1001], ["C", 0.1667, 0.6667, 0.1127], ["C", 0.3333, 0.0, 0.1127], ["C", 0.1667, 0.1667, 0.1127], ["C", 0.3333, 0.5, 0.1127], ["C", 0.5, 0.8333, 0.1127], ["C", 0.5, 0.3333, 0.1127], ["C", 0.6667, 0.6667, 0.1127], ["C", 0.8333, 0.0, 0.1127], ["C", 0.6667, 0.1667, 0.1127], ["C", 0.8333, 0.5, 0.1127], ["C", 0.0, 0.8333, 0.1127], ["C", 0.0, 0.3333, 0.1127], ["Si", 0.1667, 0.6667, 0.1502], ["Si", 0.3333, 0.0, 0.1502], ["Si", 0.1667, 0.1667, 0.1502], ["Si", 0.3333, 0.5, 0.1502], ["Si", 0.5, 0.8333, 0.1502], ["Si", 0.5, 0.3333, 0.1502], ["Si", 0.6667, 0.6667, 0.1502], ["Si", 0.8333, 0.0, 0.1502], ["Si", 0.6667, 0.1667, 0.1502], ["Si", 0.8333, 0.5, 0.1502], ["Si", 0.0, 0.8333, 0.1502], ["Si", 0.0, 0.3333, 0.1502], ["C", 1.0, 0.5, 0.1626], ["C", 0.1667, 0.8333, 0.1626], ["C", 0.0, 0.0, 0.1626], ["C", 0.1667, 0.3333, 0.1626], ["C", 0.3333, 0.6667, 0.1626], ["C", 0.3333, 0.1667, 0.1626], ["C", 0.5, 0.5, 0.1626], ["C", 0.6667, 0.8333, 0.1626], ["C", 0.5, 1.0, 0.1626], ["C", 0.6667, 0.3333, 0.1626], ["C", 0.8333, 0.6667, 0.1626], ["C", 0.8333, 0.1667, 0.1626], ["Si", 1.0, 0.5, 0.2002], ["Si", 0.1667, 0.8333, 0.2002], ["Si", 0.0, 0.0, 0.2002], ["Si", 0.1667, 0.3333, 0.2002], ["Si", 0.3333, 0.6667, 0.2002], ["Si", 0.3333, 0.1667, 0.2002], ["Si", 0.5, 0.5, 0.2002], ["Si", 0.6667, 0.8333, 0.2002], ["Si", 0.5, 1.0, 0.2002], ["Si", 0.6667, 0.3333, 0.2002], ["Si", 0.8333, 0.6667, 0.2002], ["Si", 0.8333, 0.1667, 0.2002], ["C", 0.1667, 0.6667, 0.2128], ["C", 0.3333, 0.0, 0.2128], ["C", 0.1667, 0.1667, 0.2128], ["C", 0.3333, 0.5, 0.2128], ["C", 0.5, 0.8333, 0.2128], ["C", 0.5, 0.3333, 0.2128], ["C", 0.6667, 0.6667, 0.2128], ["C", 0.8333, 0.0, 0.2128], ["C", 0.6667, 0.1667, 0.2128], ["C", 0.8333, 0.5, 0.2128], ["C", 0.0, 0.8333, 0.2128], ["C", 0.0, 0.3333, 0.2128], ["H", 0.1667, 0.6667, 0.234], ["H", 0.3333, 0.0, 0.234], ["H", 0.1667, 0.1667, 0.234], ["H", 0.3333, 0.5, 0.234], ["H", 0.5, 0.8333, 0.234], ["H", 0.5, 0.3333, 0.234], ["H", 0.6667, 0.6667, 0.234], ["H", 0.8333, 0.0, 0.234], ["H", 0.6667, 0.1667, 0.234], ["H", 0.8333, 0.5, 0.234], ["H", 0.0, 0.8333, 0.234], ["H", 0.0, 0.3333, 0.234], ["O", 0.5511, 0.382, 0.7659], ["P", 0.4924, 0.322, 0.7015], ["O", 0.0327, 0.1996, 0.9293], ["O", 0.1627, 0.5325, 0.6757], ["Si", 0.7033, 0.3413, 0.9359], ["O", 0.8714, 0.3906, 0.9297], ["O", 0.5272, 0.5095, 0.969], ["P", 0.7255, 0.487, 0.7689], ["O", 0.6859, 0.8555, 0.5766], ["O", 0.1568, 0.7969, 0.576], ["O", 0.565, 0.2598, 0.8697], ["O", 0.8364, 0.9711, 0.6187], ["P", 0.732, 0.2644, 0.6966], ["O", 0.0256, 0.5978, 0.8056], ["O", 0.2981, 0.7104, 0.8096], ["O", 0.635, 0.1536, 0.6158], ["O", 0.9956, 0.6379, 0.8533], ["P", 0.2632, 0.5, 0.9474], ["O", 0.9203, 0.7956, 0.885], ["O", 0.1576, 0.2972, 0.578], ["O", 0.0803, 0.6495, 0.7122], ["O", 0.5471, 0.4619, 0.7192], ["P", 0.0794, 0.9593, 0.6928], ["Si", 0.6621, 0.5822, 0.9481], ["O", 0.1538, 0.0883, 0.6714], ["O", 0.8224, 0.6833, 0.8374], ["O", 0.4067, 0.582, 0.683], ["P", 0.3223, 0.6631, 0.6736], ["O", 0.8442, 0.4293, 0.6111], ["O", 0.8834, 0.6985, 0.6256], ["O", 0.6461, 0.6133, 0.6657], ["P", 0.8356, 0.3555, 0.7504], ["O", 0.6319, 0.4705, 0.6147], ["O", 0.6925, 0.6166, 0.7563], ["O", 0.0418, 0.9971, 0.7178], ["O", 0.6291, 0.7103, 0.6158], ["Si", 0.9902, 0.7678, 0.6502], ["O", 0.7854, 0.2868, 0.8775], ["O", 0.1153, 0.4541, 0.8314], ["O", 0.161, 0.1444, 0.6221], ["O", 0.0403, 0.526, 0.5744], ["P", 0.2216, 0.0764, 0.6436], ["O", 0.9796, 0.0115, 0.9665], ["O", 0.995, 0.6321, 0.6627], ["O", 0.3276, 0.9985, 0.9257], ["O", 0.3091, 0.1653, 0.5773], ["O", 0.4096, 0.5252, 0.7533], ["P", 0.0123, 0.5346, 0.9376], ["P", 0.5105, 0.0007, 0.6067], ["O", 0.9512, 0.8387, 0.6757], ["P", 0.4896, 0.5237, 0.6651], ["O", 0.8311, 0.2104, 0.5776], ["P", 0.1594, 0.5872, 0.8167], ["Si", 0.0256, 0.5486, 0.6855], ["O", 0.0246, 0.0134, 0.5767], ["O", 0.0037, 0.5222, 0.9688], ["O", 0.6149, 0.2003, 0.9169], ["O", 0.467, 0.9991, 0.9682], ["Si", 0.7495, 0.2773, 0.5956], ["O", 0.3625, 0.947, 0.6142], ["P", 0.926, 0.0936, 0.947], ["P", 0.1644, 0.6654, 0.5893], ["O", 0.3361, 0.7683, 0.6973], ["Si", 0.8852, 0.5821, 0.8221], ["O", 0.666, 0.7072, 0.9293], ["P", 0.6191, 0.1622, 0.887], ["P", 0.6962, 0.8698, 0.6077], ["O", 0.134, 0.9095, 0.6379], ["P", 0.5306, 0.5028, 0.7492], ["O", 0.3186, 0.6362, 0.9672], ["O", 0.6715, 0.3113, 0.9673], ["O", 0.1372, 0.5012, 0.9312], ["O", 0.3951, 0.1827, 0.7131], ["O", 0.6616, 0.4624, 0.9288], ["O", 0.2766, 0.8605, 0.7399], ["O", 0.7235, 0.2496, 0.7281], ["O", 0.3306, 0.1339, 0.968], ["O", 0.8238, 0.6301, 0.5778], ["O", 0.5699, 0.8987, 0.6148], ["P", 0.6444, 0.8356, 0.9378], ["O", 0.5656, 0.0139, 0.8798], ["O", 0.6592, 0.8326, 0.9692], ["O", 0.7961, 0.973, 0.9305], ["O", 0.6418, 0.3445, 0.6902], ["O", 0.4169, 0.4852, 0.6361], ["O", 0.8332, 0.5063, 0.7445], ["O", 0.4762, 0.5085, 0.5798], ["O", 0.1966, 0.8613, 0.9684], ["O", 0.4278, 0.3669, 0.6773], ["O", 0.193, 0.8982, 0.6933], ["Si", 0.5302, 0.5388, 0.6107], ["O", 0.3773, 0.7357, 0.6485], ["O", 0.1423, 0.6503, 0.6176], ["O", 0.7868, 0.5655, 0.7951], ["O", 0.9727, 0.3589, 0.7505], ["O", 0.3082, 0.6767, 0.577], ["O", 0.7438, 0.3353, 0.776], ["O", 0.0268, 0.6654, 0.9262], ["O", 0.3783, 0.153, 0.6442], ["O", 0.187, 0.3687, 0.9679], ["O", 0.8061, 0.6525, 0.9674], ["P", 0.8928, 0.6872, 0.8652], ["O", 0.6556, 0.3149, 0.5749], ["Si", 0.1619, 0.155, 0.5902], ["Si", 0.8025, 0.5571, 0.6076], ["P", 0.3297, 0.9966, 0.9543], ["O", 0.5196, 0.8399, 0.9281], ["O", 0.3678, 0.4974, 0.9296], ["O", 0.7624, 0.5199, 0.8778], ["O", 0.5286, 0.0092, 0.5754], ["P", 0.7271, 0.3803, 0.863], ["O", 0.8487, 0.152, 0.9671], ["P", 0.2251, 0.8015, 0.7139], ["O", 0.7702, 0.4075, 0.8341], ["O", 0.8904, 0.3911, 0.6913], ["O", 0.6883, 0.1329, 0.6819]]}, "definitions": "The barrier for holes is the channel's valence edge less the insulator's, and that for electrons is the insulator's conduction edge less the channel's. By our own rule, the glass's valence edge passes over one filled level for every 20 anions, which in oxides usually puts it 0.2 to 0.7 eV under the highest, and with nitrogen can put it further. Its conduction edge passes over up to as many empty levels that are spread over fewer than ten atoms.", "run_times": ["r²SCAN and HSE06 on the channel's crystal (8 atoms): 8 s on 16 vCPUs (Intel Xeon).", "melt, quench and vibrations of the glass with PET-MAD, 6 runs (114 atoms): 2,326 to 2,442 s each on 4 vCPUs (AMD EPYC).", "r²SCAN relaxation of the glass in the DFT code, 5 runs (114 atoms): 423 to 877 s each on 16 vCPUs (AMD EPYC, Intel Xeon).", "levels of the glass in the DFT code, once with HSE06 and twice with dielectric-dependent PBE0, 5 runs (114 atoms): 280 to 1,039 s each on 16 vCPUs (AMD EPYC, Intel Xeon).", "r²SCAN relaxation of the glass in the DFT code, with no result: 3,830 s on 16 vCPUs (AMD EPYC).", "melt and quench of the insulator on the channel with PET-MAD, 10 runs (284 atoms): 1,264 to 2,350 s each on 16 vCPUs (AMD EPYC, Intel Xeon).", "r²SCAN relaxation of the stack in the DFT code, 10 runs (380 atoms): 287 to 740 s each on 16 vCPUs (AMD EPYC, Intel Xeon)."]}